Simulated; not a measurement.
{"material": "amorphous Si₃₇B₃₃Al₃₀ oxide", "family": "silicate glasses and oxynitrides", "design": {"base": "Si", "second": "Al", "second_percent": 30, "third": "B", "third_percent": 33, "fourth": null, "fourth_percent": 0, "nitrogen": 0}, "nominal_atomic_percent": {"Al": 11.17, "B": 12.29, "O": 62.76, "Si": 13.78}, "method": "One cell of this glass, which learned potentials quenched from the melt and DFT then relaxed. One cell's values scatter about the glass's. Springs kept the hot anions from pairing. So fast a quench leaves more disorder than a real glass has, and the composition may really crystallise or unmix. VASP then calculated the cells in r²SCAN+rVV10 at one k-point, without spin. A cell counts as relaxed if no force is over 0.15 eV/Å. A learned potential proposes how the ions follow a strain or a field, and directions in which it slides are pinned. That can leave one cell's modulus a fifth too high. The moduli are Voigt's averages, an upper bound. Neighbours are counted within 1.32 times the cation's usual distance to its three nearest anions, and their means are over the cations. The mean bond length averages each kind of bond's median. The formation energy is from the elements' crystals and molecules, whose runs had their own cutoff and k-meshes, with no correction. The electrons' responses are plain r²SCAN's. The spectrum is of independent electrons on a finer mesh, with the empty bands raised by HSE06's shift. Tauc's line is fitted where α is 30,000 to 200,000 per cm, and no gap is given where it ends well below the cells' lowest transitions. The index is at 633 nm, from ε∞ in a finite field, with that spectrum's dispersion.", "check_against_measurements": {"summary": "Against measurements on dense films and bulk glasses of oxides and oxynitrides, this method's mean error, and its root-mean-square error in a change, were: density 1% low and 5% (45 cases); Young's modulus 18% low and 21% (29 cases); index 1% high and 3% (34 cases); dielectric constant κ 3% low and 37% (76 cases); Tauc gap 13% low and 23% (31 cases, and 1 with no value). Over amorphous materials of all sorts, they were 1% high and 2% for 50 bond lengths, and 1% high and 13% for 53 coordination numbers. No formation energy or thermal conductivity was compared.", "properties": {"density": {"bar": "met", "least_change_taken_as_resolved": "12%"}, "Young's modulus": {"bar": "missed, with an error in a change of 21% (23% among films), against a bar of 11% and 64% for predicting no change", "least_change_taken_as_resolved": "26%"}, "refractive index": {"bar": "missed, with an error in a change of 4.1% among films, against a bar of 3.5% and 19% for predicting no change", "least_change_taken_as_resolved": "7%"}, "dielectric constant κ": {"bar": "missed, with an error in a change of 37% (45% among films), against a bar of 15% and 90% for predicting no change", "least_change_taken_as_resolved": "57%"}, "Tauc gap": {"bar": "missed, with an error in a change of 23%, against a bar of 9% and 39% for predicting no change", "least_change_taken_as_resolved": "26%"}, "mean bond length": {"bar": "missed, with an error in a change of 2.7% among films, against a bar of 2% and 22% for predicting no change", "least_change_taken_as_resolved": "4%"}, "mean coordination number": {"bar": "missed, with an error in a change of 13% (15% among films), against a bar of 10% and 69% for predicting no change", "least_change_taken_as_resolved": "17%"}}}, "atoms_in_the_cell": {"Al": 12, "B": 12, "O": 64, "Si": 14}, "density_g_per_cm3": 2.303, "youngs_modulus_gpa": 62.179, "mean_coordination": 3.763, "mean_bond_length_angstrom": 1.612, "formation_energy_ev_per_atom": -2.889, "static_dielectric_constant": 4.685, "refractive_index": 1.508, "tauc_gap_ev": 6.976, "bulk_modulus_gpa": 38.701, "shear_modulus_gpa": 25.23, "electronic_dielectric_constant": 2.249, "hse06_gap_between_levels_at_gamma_ev": 6.265, "failures": [], "structure_from_the_learned_potential": {"cubic_cell_side_angstrom": 11.058, "positions_angstrom": {"Al": [[4.981, 4.067, 1.885], [7.11, 1.793, 6.279], [7.551, 3.386, 3.265], [7.517, 8.87, 5.041], [5.335, 1.591, 4.214], [2.187, 9.206, 5.977], [3.001, 5.994, 1.391], [2.302, 8.57, 2.048], [6.152, 6.015, 4.238], [6.726, 3.712, 8.633], [0.481, 1.851, 4.556], [5.527, 6.146, 10.557]], "B": [[7.977, 6.661, 6.317], [9.802, 4.043, 4.417], [3.702, 10.352, 4.021], [3.759, 8.17, 10.53], [10.198, 6.05, 5.525], [3.417, 9.588, 8.594], [4.857, 2.539, 10.057], [0.588, 9.888, 0.223], [5.968, 10.666, 0.849], [7.924, 7.3, 8.717], [5.018, 1.714, 1.285], [0.547, 1.946, 7.398]], "O": [[6.143, 5.087, 9.369], [7.033, 2.126, 4.504], [0.35, 0.125, 0.554], [10.718, 4.929, 4.974], [8.599, 3.765, 8.651], [10.679, 2.033, 8.44], [8.442, 9.032, 0.858], [4.459, 3.13, 4.877], [9.105, 5.922, 6.382], [10.068, 2.745, 4.254], [4.576, 5.398, 0.797], [2.893, 9.593, 3.309], [9.071, 4.31, 0.069], [4.461, 7.307, 9.805], [4.682, 0.095, 3.648], [2.805, 7.712, 5.495], [1.794, 2.458, 7.686], [10.916, 5.011, 9.451], [0.601, 9.655, 5.576], [10.295, 2.247, 1.354], [8.775, 1.824, 10.284], [4.768, 6.954, 3.77], [4.891, 0.474, 0.781], [5.98, 9.538, 0.103], [0.91, 8.969, 1.153], [2.339, 4.754, 9.043], [7.665, 9.278, 3.398], [8.725, 6.354, 9.304], [8.978, 9.214, 5.901], [6.749, 7.002, 0.403], [10.768, 8.431, 7.686], [2.388, 6.935, 2.868], [5.99, 2.335, 9.401], [0.673, 0.827, 3.165], [4.919, 2.797, 0.419], [1.659, 5.589, 0.379], [7.428, 7.182, 7.44], [1.37, 7.161, 9.329], [1.931, 2.8, 4.44], [6.411, 3.312, 6.894], [5.603, 5.389, 5.762], [3.35, 9.371, 9.928], [3.358, 7.868, 0.774], [5.166, 2.264, 2.527], [3.604, 2.521, 9.556], [7.587, 8.41, 9.419], [8.591, 4.528, 4.029], [9.475, 10.962, 2.359], [6.985, 11.052, 1.65], [2.22, 9.244, 7.869], [3.54, 10.313, 5.503], [4.44, 10.151, 7.897], [3.338, 4.27, 2.589], [6.084, 9.401, 5.871], [3.957, 3.879, 7.335], [8.21, 1.448, 7.56], [2.928, 5.268, 4.895], [0.47, 9.603, 9.924], [5.564, 0.872, 6.105], [10.735, 7.27, 5.317], [7.752, 2.766, 1.655], [6.22, 4.633, 3.061], [7.431, 7.046, 5.061], [0.282, 1.384, 6.233]], "Si": [[10.47, 8.709, 6.082], [5.004, 10.412, 6.386], [1.298, 5.632, 9.888], [9.339, 4.936, 9.671], [10.772, 0.774, 1.903], [3.257, 6.765, 4.313], [5.055, 4.003, 6.213], [9.114, 2.099, 8.717], [2.86, 3.393, 8.406], [3.012, 3.859, 4.139], [7.225, 8.446, 11.016], [0.864, 8.57, 8.784], [8.964, 2.754, 0.603], [8.199, 10.045, 2.117]]}}, "structure_relaxed_by_dft": {"cubic_cell_side_angstrom": 11.049, "positions_angstrom": {"Al": [[4.983, 4.065, 1.882], [7.103, 1.787, 6.276], [7.551, 3.382, 3.264], [7.504, 8.874, 5.037], [5.328, 1.592, 4.211], [2.181, 9.198, 5.978], [3.003, 5.977, 1.406], [2.286, 8.553, 2.052], [6.149, 6.017, 4.224], [6.734, 3.71, 8.623], [0.495, 1.82, 4.558], [5.528, 6.14, 10.549]], "B": [[7.958, 6.653, 6.306], [9.815, 4.019, 4.42], [3.698, 10.341, 4.014], [3.754, 8.163, 10.535], [10.187, 6.03, 5.526], [3.408, 9.58, 8.597], [4.862, 2.543, 10.049], [0.579, 9.891, 0.219], [5.944, 10.659, 0.844], [7.921, 7.303, 8.705], [4.998, 1.715, 1.286], [0.564, 1.92, 7.394]], "O": [[6.156, 5.086, 9.365], [7.027, 2.126, 4.502], [0.337, 0.142, 0.537], [10.728, 4.909, 4.985], [8.602, 3.753, 8.634], [10.675, 2.019, 8.428], [8.436, 9.046, 0.858], [4.458, 3.132, 4.874], [9.077, 5.897, 6.362], [10.071, 2.713, 4.277], [4.58, 5.397, 0.798], [2.888, 9.581, 3.302], [9.04, 4.306, 0.057], [4.454, 7.296, 9.808], [4.683, 0.093, 3.653], [2.806, 7.706, 5.502], [1.802, 2.453, 7.682], [10.91, 4.999, 9.453], [0.601, 9.644, 5.555], [10.297, 2.278, 1.355], [8.776, 1.814, 10.283], [4.755, 6.939, 3.756], [4.865, 0.476, 0.775], [5.963, 9.522, 0.107], [0.904, 8.979, 1.158], [2.342, 4.756, 9.027], [7.666, 9.305, 3.403], [8.724, 6.352, 9.283], [8.964, 9.211, 5.898], [6.752, 6.999, 0.395], [10.756, 8.426, 7.676], [2.371, 6.923, 2.877], [6.002, 2.34, 9.397], [0.689, 0.822, 3.15], [4.926, 2.804, 0.42], [1.665, 5.584, 0.382], [7.416, 7.184, 7.429], [1.363, 7.153, 9.319], [1.933, 2.788, 4.434], [6.412, 3.31, 6.888], [5.612, 5.388, 5.749], [3.338, 9.36, 9.93], [3.351, 7.856, 0.789], [5.137, 2.264, 2.534], [3.61, 2.52, 9.546], [7.6, 8.418, 9.411], [8.611, 4.515, 4.008], [9.458, 10.994, 2.343], [6.965, 0.008, 1.642], [2.216, 9.226, 7.863], [3.531, 10.303, 5.504], [4.431, 10.147, 7.901], [3.34, 4.286, 2.591], [6.067, 9.401, 5.86], [3.957, 3.884, 7.327], [8.198, 1.434, 7.558], [2.925, 5.26, 4.905], [0.462, 9.594, 9.913], [5.548, 0.881, 6.107], [10.715, 7.258, 5.322], [7.74, 2.76, 1.654], [6.22, 4.628, 3.06], [7.418, 7.05, 5.045], [0.317, 1.337, 6.229]], "Si": [[10.457, 8.705, 6.073], [4.99, 10.41, 6.39], [1.3, 5.626, 9.882], [9.331, 4.935, 9.654], [10.768, 0.797, 1.892], [3.247, 6.758, 4.315], [5.057, 4.007, 6.21], [9.112, 2.083, 8.713], [2.862, 3.392, 8.399], [3.011, 3.854, 4.141], [7.223, 8.449, 11.005], [0.861, 8.563, 8.774], [8.953, 2.756, 0.603], [8.188, 10.065, 2.113]]}}, "run_times": ["melt and quench on the learned potential PET-MAD-S 1.6, 2 runs (102 atoms): 6,199 to 6,276 s each on 4 vCPUs (AMD EPYC).", "r²SCAN+rVV10 relaxation in VASP, 6 runs (102 atoms): 291 to 1,932 s each on 16 vCPUs (AMD EPYC).", "r²SCAN response to a field in VASP, 4 runs (102 atoms): 893 to 1,810 s each on 16 vCPUs (AMD EPYC, Intel Xeon).", "r²SCAN+rVV10 force constants in VASP, 4 runs (102 atoms): 362 to 651 s each on 16 vCPUs (AMD EPYC, Intel Xeon).", "r²SCAN+rVV10 elastic constants in VASP, 6 runs (102 atoms): 612 to 1,206 s each on 16 vCPUs (AMD EPYC, Intel Xeon).", "HSE06 levels in VASP, 4 runs (102 atoms): 95 to 180 s each on 16 vCPUs (AMD EPYC, Intel Xeon).", "r²SCAN optical spectrum in VASP, 4 runs (102 atoms): 381 to 806 s each on 16 vCPUs (AMD EPYC, Intel Xeon).", "melt and quench on the learned potential PET-MAD-S 1.6 (with VASP's single points, to correct its pressure), 4 runs (102 atoms): 8,224 to 8,435 s each on 4 vCPUs (AMD EPYC)."]}